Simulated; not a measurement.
{"formula": "LaMnCoP2", "space_group": "I-4m2", "property": "magnetocrystalline anisotropy and orbital moments", "method": {"name": "r²SCAN with spin–orbit coupling, in the projected form, by second variation, summed by tetrahedra", "program": "dft", "known_error": "On 20 ferromagnetic metals in our tests, given their measured structures and orders, it had the measured easy direction for 16 and the anisotropy constant within a factor of two for 10, but another order can reverse its sign. r²SCAN has no unique form for spins that can tilt. On 60 random magnets with small cells, in the DFT code but with smearing, older PAW data and coarser k-meshes, the spin–orbit part in its multicollinear form, which we trust less, differed from the projected form's by a median of 21%, and had the other sign for 6. In the projected form, second variation came within 10% of self-consistent runs for 56 of the 58 of those that had both."}, "notes": ["The anisotropy is for 0 K, and includes the dipolar energy. We haven't tested the orbital moments against measurements.", "The remaining notes are on the crystal's structure and ground state.", "r²SCAN puts the magnetic metals Cr, Fe and Co too low in energy beside many of their compounds, so one that has been made can seem unstable, most of all where that element is among its competing phases.", "r²SCAN can give a metal moments that are too large, or that the real one lacks, and can choose the wrong order."], "caution": "The crystal's structure or ground state is in some doubt; see the notes after the results.", "values": {"anisotropy_constant_MJ_per_m3": 0.72, "anisotropy_energy_meV_per_magnetic_atom": 0.19, "easy_axis": "c", "hard_axis": "[110]", "direction_is_clear_of_the_k_point_error": true, "orbital_moments_μB": {"spins along c": {"Mn": 0.007, "Co": 0.074}, "spins along [1 −1 0]": {"Mn": 0.022, "Co": 0.075}}}, "structure": {"cell": {"a": 3.826, "c": 11.583}, "sites": [["La", "2a", 0, 0, 0], ["Mn", "2c", 0, 0.5, 0.25], ["Co", "2d", 0, 0.5, 0.75], ["P", "4e", 0, 0, 0.3588]], "relaxed_in": "r²SCAN", "starting_structure": "a calculated one from the Open Quantum Materials Database"}, "ground_state": {"method": "r²SCAN", "program": "dft", "energy_above_hull_meV_per_atom": 133, "magnetic_order": "antiferromagnetic"}, "notes_on_the_results": {"notes": ["In the calculated order, spins are opposed in half of the Co–Mn pairs at 2.71 Å and in all of the Co–Co pairs at 3.83 Å. The real crystal's pattern can be another.", "Spin–orbit coupling is added to the collinear state by second variation. In r²SCAN the spin moments within atomic spheres are Mn ±2.87, Co ±1.28 μB. The magnetic atoms are taken to be those of Mn and Co.", "The easiest direction is c. Spins along [1 −1 0] cost 0.191 meV per magnetic atom more, and along [110], the hardest, 0.201. The barrier between the first two is K = 0.72 MJ/m³, to within about 0.05 from the k-points and how they are summed. The order has less symmetry than the crystal, and this is for the domain whose spins are reversed by the shortest step along [1 −1 1] and kept by that along [111].", "In meV per magnetic atom, the energy along [1 −1 0] less that along c is made of +0.182 from spin–orbit coupling in second variation with smearing, +0.027 from removing the smearing and −0.018 from the dipolar fields between the atoms (without a sample's shape). Half the change in each element's spin–orbit energy is La −0.007, Mn +0.060, Co +0.138, P −0.004. That splits what two elements cause together equally between them, and would add up to the first part if second order were exact.", "Orbital moments are means over a site's atoms, projected on orthogonalised (Löwdin) atomic orbitals, in second variation, and positive where parallel to the atom's spin.", "The dipolar part is summed over the spin density of the run without spin–orbit coupling. It leaves out each atom's field on itself, taking an atom to be all the points that lie nearest to it. With touching spheres as the atoms, it would be −0.017 meV per magnetic atom, in place of −0.018.", "In its projected form, r²SCAN sees the spin density only along the direction that is being tested, so a tilt of the spins away from that direction has no exchange field.", "The finest k-mesh has 2,048 points. The directions' energies are summed on it by tetrahedra, which have no smearing but converge more slowly with the k-mesh. The density, the spin and orbital moments and the elements' shares have a Gaussian smearing of 0.1 eV. The PAW data and the cutoff, of 561 eV, are the defaults of the DFT code.", "The remaining notes are on the crystal's structure and ground state.", "In its magnetic order, a distortion strains the crystal by up to 0.6%, which is averaged out in the structure that is given."]}, "run_times": {"this_property": ["r²SCAN single point (10 atoms, 256 k-points, spin-polarised): 92 s on 4 vCPUs (Intel Xeon).", "NumPy and SciPy, dipolar sum over the spin density: 8 s on 4 vCPUs (Intel Xeon).", "r²SCAN single point with force-theorem magnetic anisotropy, continued from the converged state, 2 runs (10 atoms, 256 k-points, spin-polarised): 4.1 min and 17 min (2,048-point k-mesh for the non-self-consistent bands) on 4 vCPUs (Intel Xeon).", "Together these used 93 vCPU-minutes."]}}